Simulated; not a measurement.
{"formula": "SrZnF4", "space_group": "P2_1/c", "property": "relaxed structure and formation energy", "method": {"name": "r²SCAN", "program": "dft", "known_error": "On oxides and halides in our tests, it missed measured formation enthalpies by 0.07 eV per atom and volumes by 1% on average. Its competing phases and elements may have used any of our builds. Put on one zero, their energies agreed within 0.13 meV per atom in nine of ten, but about one magnetic run in fifty ended in another state."}, "notes": ["A learned potential took the relaxation's first steps, and DFT finished it. No distortion of lower symmetry was looked for, except any that an order of spins or orbitals brings, so the crystal may be unstable against one.", "The hull is built from a list of measured and predicted phases of these elements, in the same method. Most of those were relaxed by a learned potential and then loosely by DFT, which in a few left the potential's cell as it was.", "A label such as F1 counts that element's sites, in the structure's order.", "The formation energy is relative to fcc Sr (ferromagnetic in r²SCAN, unlike the real metal; the moments lower that metal by about 8 meV per Sr atom), hcp Zn and F₂ molecules.", "The gap of a halide in r²SCAN is typically 25 to 35% too narrow, by our tests."], "structure": {"cell": {"a": 5.372, "b": 5.622, "c": 5.48, "beta": 94.97}, "sites": [["Sr", "2a", 0, 0, 0], ["Zn", "2d", 0.5, 0, 0.5], ["F", "4e", 0.1862, 0.1418, 0.3931], ["F", "4e", 0.3426, 0.7027, 0.2697]], "relaxed_in": "r²SCAN", "before_relaxation": {"source": "a calculated one from the Alexandria database", "space_group": "P2_1/c", "cell": {"a": 5.468, "b": 5.678, "c": 5.595, "beta": 95.13}, "sites": [["Sr", "2a", 0, 0, 0], ["Zn", "2d", 0.5, 0, 0.5], ["F", "4e", 0.188, 0.1448, 0.3871], ["F", "4e", 0.339, 0.7, 0.2697]]}}, "values": {"formation_energy_eV_per_atom": -3.364, "energy_above_hull_meV_per_atom": 52, "cohesive_energy_eV_per_atom": 4.49, "band_gap_eV": 5.41, "gap_is_direct": false, "least_direct_gap_eV": 5.58, "density_g_per_cm3": 4.61, "volume_Å3_per_atom": 13.74, "magnetic_order": "none", "dimensions_of_bonding": 3, "is_polar": false, "nearest_neighbours_Å": {"Zn–F": 1.91, "Sr–F": 2.35}, "neighbours": {"Sr": "8 F at 2.35 to 2.81 Å", "Zn": "6 F (2 at 1.91, 2 at 2.10 and 2 at 2.22 Å) [ZnF₆ octahedron, uneven bonds, angles 80 to 100°]", "F1": "1 Zn at 1.91 Å and 2 Sr at 2.35 and 2.43 Å", "F2": "2 Zn at 2.10 and 2.22 Å (131° apart) and 2 Sr at 2.58 and 2.81 Å"}, "shortest_distances_of_other_pairs_Å": {"Sr–Zn": 3.67, "Sr–Sr": 3.93, "Zn–Zn": 3.93}, "lowest_mixture_of_other_formulas": [{"formula": "SrF2", "space_group": "Fm-3m", "share_of_atoms": 0.5, "formation_energy_eV_per_atom": -4.24, "structure_is_from": "the Materials Project"}, {"formula": "ZnF2", "space_group": "P4_2/mnm", "share_of_atoms": 0.5, "formation_energy_eV_per_atom": -2.591, "structure_is_from": "the Materials Project"}], "energy_above_that_mixture_meV_per_atom": 52}, "measured": ["Measured on SrZnF4 (I41/a): volume 14.42 Å³/atom (diffraction)."], "notes_on_the_results": {"notes": ["Through its 8 F, Sr shares edges with 4 Sr and 4 Zn, and corners with 4 Zn. Through its 6 F, Zn shares edges with 4 Sr, and corners with 4 Sr and 4 Zn (Zn–F–Zn 131°).", "Another structure of this formula, one built by analogy with a form of BaZnF₄, in space group Cmc2_1, lies 37 meV per atom below the crystal. That structure has a formation energy of −3.400 eV per atom and 13.7 Å³ per atom, and is listed with 12 atoms in its primitive cell. On its own mesh of k-points, that structure's gap is 5.2 eV in r²SCAN.", "Another structure of this formula, a measured one (COD 1529059) in space group I4_1/a, lies 35 meV per atom below the crystal.", "No moments survive from a start with parallel spins.", "The band gap is indirect, from the zone-boundary point k = (0.5, 0, 0) to Γ. The least direct gap lies at Γ. Here k is in the reciprocal axes of the conventional cell."]}, "run_times": {"relaxation_and_ground_state": ["The learned potential PET-MAD, first guess at the structure, which DFT may not use (12 atoms): 9 s on 4 vCPUs (Intel Xeon).", "r²SCAN single point, 2 runs (12 atoms): 12 s (224 k-points) and 23 s (60 k-points, spin-polarised) on 4 vCPUs.", "r²SCAN relaxation (12 atoms, 60 k-points, 5 steps): 29 s on 4 vCPUs (Intel Xeon).", "r²SCAN single point with band energies (12 atoms, 54 k-points, bands at 127 k-points): 7 s on 16 vCPUs (AMD EPYC).", "r²SCAN single point with band energies (12 atoms, 54 k-points, bands at 25 k-points): 9 s on 4 vCPUs (Intel Xeon).", "Together these used 7.3 vCPU-minutes."]}}